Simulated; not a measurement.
{"formula": "Ge", "space_group": "P6_3/mmc", "property": "point defect", "of": {"defect": "C on Ge's site"}, "method": {"name": "r²SCAN supercell at one k-point, searched from several starting structures in PBEsol, corrected for its size, and set against HSE06's band edges", "program": "VASP 6.6.1, with our DFT code for the band edges and the permittivity, and pydefect 0.10.1 for the correction", "known_error": "This sort of defect wasn't checked systematically, but donors' levels deeper than 0.1 eV were 0.4 eV from measured ones on average, and anion vacancies' 0.6 eV; formation energies were 0.5 eV off for Schottky and Frenkel pairs, nearly all in halides, and a like calculation of neutral oxygen vacancies was 0.8 eV off; those tests had no host whose gap r²SCAN closes."}, "notes": ["Charges from +2 to −2 were calculated, in a supercell of 48 atoms whose images lie 10.4 Å apart. There, at one mean-value k-point, away from Γ, VASP relaxed 14 defect structures with PBEsol, and then, with r²SCAN, the best at each charge that the defect held. A relaxation stops, often at its first step in the second functional, once it is predicted to gain under 4 meV more in the first or 8 meV in the second, and that gain is counted. One that runs out of steps may have up to 50 meV left. The size correction (after Kumagai and Oba) uses a static permittivity of 13.9 to 15.6 by axis, from our DFT code's perturbation theory with r²SCAN. That functional gives this crystal a direct gap of only 0.10 eV, so the permittivity is a rough one, from a coarse k-mesh that avoids the points of high symmetry.", "Only the nearest neighbours are listed, so longer bonds may be left out."], "caution": "Some of these results are doubtful; see the notes after them.", "structure": {"cell": {"a": 3.996, "c": 6.603}, "sites": [["Ge", "4f", "1/3", "2/3", 0.063]], "relaxed_in": "r²SCAN", "starting_structure": "a calculated one from the Materials Project"}, "values": {"host_band_gap_eV": 0.39, "stable_charges": [0], "transition_levels": [], "formation_energy_with_fermi_level_at_valence_band_top_eV": {"0": 2.46}, "formation_energy_with_fermi_level_in_mid_gap_eV": 2.46, "growth_for_these_energies": {"favours_the_defect": "most", "chemical_potentials_from_elements_at_0_K_eV": {"C": 0.0, "Ge": 0.0}, "in_equilibrium_with": ["the phases into which the crystal would decompose, in its place", "elemental C"]}}, "ground_state": {"method": "r²SCAN", "program": "our DFT code", "energy_above_hull_meV_per_atom": 16, "magnetic_order": "none"}, "notes_on_the_results": {"notes": ["Aligned by the mean electrostatic potential, HSE06's valence-band top lies 0.11 eV below r²SCAN's, and its conduction-band bottom 0.17 eV above r²SCAN's, whose gap is 0.11 eV with the supercell's settings. Unless it is said below, a deep level stays put while those edges move, so its depth changes by that edge's shift.", "The defect is neutral at every Fermi level, with no level in the gap.", "At a charge of 0, it has 4 Ge at 2.08 to 2.12 Å, where Ge had 4 Ge at 2.46 Å.", "These energies put the crystal 16 meV per atom above its competing phases of other formulas, which is within the functional's error, so it is taken as level with them, which narrows the chemical potentials' range or fixes them.", "With the Fermi level at the valence-band top, the formation energy is 4.45 eV at a charge of −2. By these runs that charge is never stable, and in a larger cell the defect may not keep it.", "The remaining notes are on the crystal's structure and ground state.", "Another structure of this formula, a measured one (COD 9011999) in space group Fd-3m, lies 15 meV per atom below the crystal.", "In r²SCAN, a gap as narrow as this crystal's is often half the real one, or less."]}, "run_times": {"this_property": ["Our DFT code, r²SCAN single point, 2 runs (4 atoms): 5 s (144 k-points) and 12 s (2,890 k-points) on 4 vCPUs (AMD EPYC).", "Our DFT code, HSE06 single point with band energies, 3 runs (4 atoms, 196 k-points): from 17 s (bands at 1 k-point) to 19 s (bands at 3 k-points) on 16 vCPUs (AMD EPYC), summing to 55 s.", "Our DFT code, r²SCAN single point with band energies (4 atoms, 320 k-points, bands at 4 k-points): 4 s on 4 vCPUs (AMD EPYC).", "Our DFT code, r²SCAN DFPT permittivity and Born charges with their ground state (4 atoms, 144 k-points): 2.2 min on 4 vCPUs (AMD EPYC).", "Our DFT code, r²SCAN DFPT Γ-point phonons with their ground state (4 atoms, 144 k-points): 3.0 min on 4 vCPUs (AMD EPYC).", "pydefect, finite-size charge corrections, 14 runs: 2 to 3 s each on 4 vCPUs (AMD EPYC), summing to 29 s.", "Its runs, timed or not, include those on the perfect crystal, and any on an element, but not those behind its hull of competing phases."]}}